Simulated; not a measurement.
{"formula": "Sr4As2O", "space_group": "I4/mmm", "property": "Seebeck coefficient against doping and temperature", "of": {"carriers": "electrons"}, "method": {"name": "Boltzmann equation at a constant relaxation time, on HSE06's bands with spin–orbit coupling, as our own script fitted them to its levels and r²SCAN's", "program": "The DFT code and BoltzTraP2 26.3.1", "known_error": "In our only tests with gaps over 1 eV in r²SCAN, on three oxides and TiCoSb, whose gaps reach 2.2 eV, it fell short of all 14 measured coefficients, typically by a third. Our checks add no k-points between the lines that a note describes, so a value can occasionally be off by several times what they show, above all where many bands cross near an edge, as in a supercell."}, "notes": ["Each mass is that of one parabolic band with as many electrons and the same conductivity or Seebeck coefficient.", "The values without an axis are for grains of all orientations side by side.", "While one sign of carrier conducts, the coefficient depends on how the relaxation time changes with energy, and not on its length. The second set of values has scattering in proportion to the density of states, which in doped crystals missed measurements by more, nearly always falling short, and sometimes had the wrong sign.", "Doping only moves the Fermi level in the static crystal's bands, which is crude at 10²¹ per cm³. Phonon drag and polarons are left out, and whether the crystal can be so doped or so heated isn't calculated.", "The remaining notes are on the crystal's structure and ground state.", "The gap in r²SCAN+rVV10 is typically 20 to 30% too narrow, by our tests."], "caution": "Some of these results are doubtful; see the notes after them.", "values": {"net_doping_per_cm3": [1e+18, 1e+19, 1e+20, 1e+21], "seebeck_coefficient_microvolt_per_K": {"300 K": [-353, -168, -49, null], "600 K": [-445, -252, -94, null], "900 K": [-503, -307, -136, null]}, "seebeck_coefficient_with_scattering_by_density_of_states_microvolt_per_K": {"300 K": [-305, -125, -20, null], "600 K": [-389, -198, -44, null], "900 K": [-440, -244, -72, null]}, "seebeck_coefficient_by_axis_microvolt_per_K": {"a": {"300 K": [-353, -168, -48, null], "600 K": [-444, -251, -94, null], "900 K": [-503, -308, -138, null]}, "c": {"300 K": [-356, -172, -53, null], "600 K": [-450, -256, -95, null], "900 K": [-501, -305, -125, null]}}, "conductivity_over_relaxation_time_1e18_per_ohm_m_s": {"300 K": [0.092, 0.9, 7.3, null], "600 K": [0.083, 0.81, 6.8, null], "900 K": [0.074, 0.73, 6.3, null]}, "conductivity_over_relaxation_time_by_axis_1e18_per_ohm_m_s": {"a": {"300 K": [0.12, 1.2, 9.4, null], "600 K": [0.11, 1.1, 8.9, null], "900 K": [0.097, 0.95, 8.2, null]}, "c": {"300 K": [0.034, 0.33, 2.9, null], "600 K": [0.032, 0.31, 2.8, null], "900 K": [0.029, 0.28, 2.5, null]}}, "undoped_seebeck_coefficient_microvolt_per_K": {"900 K": -500}, "undoped_seebeck_coefficient_with_scattering_by_density_of_states_microvolt_per_K": {"900 K": -937}, "undoped_seebeck_coefficient_by_axis_microvolt_per_K": {"a": {"900 K": -508}, "c": {"900 K": -449}}, "undoped_conductivity_over_relaxation_time_1e18_per_ohm_m_s": {"900 K": 0.00011}, "undoped_conductivity_over_relaxation_time_by_axis_1e18_per_ohm_m_s": {"a": {"900 K": 0.00015}, "c": {"900 K": 4.5e-05}}, "undoped_carriers_of_each_sign_per_cm3": {"900 K": 1100000000000000.0}, "fermi_level_above_the_conduction_band_bottom_eV": {"300 K": [-0.04, 0.03, 0.2, null], "600 K": [-0.14, -0.01, 0.19, null], "900 K": [-0.26, -0.08, 0.16, null]}, "conductivity_mass_in_electron_masses": {"300 K": [0.31, 0.31, 0.39, null], "600 K": [0.34, 0.35, 0.41, null], "900 K": [0.38, 0.39, 0.45, null]}, "seebeck_mass_in_electron_masses": {"300 K": [0.33, 0.34, 0.35, null], "600 K": [0.34, 0.34, 0.36, null], "900 K": [0.36, 0.36, 0.38, null]}, "highest_power_factor_over_relaxation_time_1e10_W_per_m_K2_s": {"300 K": 2.6, "600 K": 6.7, "900 K": 14}, "doping_at_that_power_factor_per_cm3": {"300 K": 1e+19, "600 K": 4e+19, "900 K": 7e+20}, "seebeck_coefficient_at_that_power_factor_microvolt_per_K": {"300 K": -142, "600 K": -144, "900 K": -74}, "with_a_coefficient_of_at_least_100_microvolt_per_K": {"highest_power_factor_over_relaxation_time_1e10_W_per_m_K2_s": {"900 K": 12}, "doping_at_that_power_factor_per_cm3": {"900 K": 9e+19}, "seebeck_coefficient_at_that_power_factor_microvolt_per_K": {"900 K": -141}}, "gap_of_these_bands_eV": 1.75}, "structure": {"cell": {"a": 4.827, "c": 16.284}, "sites": [["Sr", "4c", 0, 0.5, 0], ["Sr", "4e", 0, 0, 0.1731], ["As", "4e", 0, 0, 0.364], ["O", "2a", 0, 0, 0]], "relaxed_in": "r²SCAN+rVV10", "starting_structure": "a calculated one from the Materials Project"}, "ground_state": {"method": "r²SCAN+rVV10", "program": "dft", "energy_above_hull_meV_per_atom": 0, "magnetic_order": "none"}, "notes_on_the_results": {"notes": ["The bands are r²SCAN's, corrected by a fit to HSE06's own levels at 44 k-points. Near the edges the fit misses a point that is left out of it by about 6 meV, on average.", "The bands have a gap of 1.75 eV, against a gap of 1.47 eV in r²SCAN with spin–orbit coupling.", "Within 0.3 eV of their bottom, the conduction bands have minima at the zone-boundary point k = (0, 0, 1) (one valley). Here k is in the reciprocal axes of the conventional cell. Valleys with a barrier of under 15 meV between them count as one. Where two bands cross, the interpolation can make the crossing look like a valley.", "The sums count the calculated bands' states within 1.2 eV of the band edges, with BoltzTraP2's limit on the Fermi function's argument (fd._FD_XMAX) set to 60. For the second set, our script finds the mean squared velocity at each energy in bins of 0.005 meV, on up to eight randomly shifted k-meshes.", "BoltzTraP2 interpolated the bands from 194 k-points that symmetry leaves distinct, and misses further points near the edges by about 1 meV. The crystal's lattice planes lie up to 8.1 Å apart, so each k-point near a band edge was put on a line of 12 across the zone, at right angles to those planes. As a check, the sums were repeated with lines of half as many, and with a Fourier series that is smoother from one line to the next, each time with other random shifts. That changes the given tables of Seebeck coefficients and conductivities by 1% or less, with a coefficient's size taken as at least 86 μV/K and at most 500.", "The undoped values hang on the gap, and the coefficient above all on the assumption that electrons and holes have the same relaxation time. At 900 K they hold only for a perfect crystal, since a real one's defects can outnumber so few carriers. At 300 and 600 K so few carriers cross the gap that they aren't given.", "A null Seebeck coefficient at one doping is where the Fermi level would lie over 0.5 eV beyond the gap, which wasn't calculated.", "The highest power factor is sought among the dopings of 10¹⁷ to 10²¹ per cm³ that give the coefficient the carriers' own sign, and leave the Fermi level within 0.5 eV of the gap. At 900 K it is still rising at one of those limits. At 900 K its coefficient is under 100 μV/K in size, so the carriers' own conduction of heat would leave a poor thermoelectric."]}, "run_times": {"this_property": ["r²SCAN single point, 2 runs (7 atoms): 6 s (75 k-points) and 7 s (243 k-points) on 4 vCPUs (AMD EPYC).", "r²SCAN single point with band energies, 2 runs (7 atoms, 75 k-points): 6 s (bands at 6 k-points) and 13 s (bands at 39 k-points) on 4 vCPUs (AMD EPYC).", "r²SCAN+SOC single point with band energies, 4 runs (7 atoms, 75 k-points): from 8 s (bands at 30 k-points) to 16 s (bands at 122 k-points) on 16 vCPUs, summing to 50 s.", "r²SCAN+SOC single point with band energies, 3 runs (7 atoms, 75 k-points): from 11 s (bands at 8 k-points) to 13 s (bands at 4 k-points) on 4 vCPUs (AMD EPYC), summing to 36 s.", "Gaussian-process model of a hybrid's correction to the bands, 3 runs: 1 s each on 4 vCPUs (Intel Xeon), summing to 3 s.", "HSE06+SOC single point with band energies, 2 runs (7 atoms, 32 k-points, light settings): 72 s (bands at 16 k-points) and 83 s (bands at 20 k-points) on 16 vCPUs (AMD EPYC).", "BoltzTraP2, band interpolation and Boltzmann transport, 3 runs (7 atoms, 9 bands): from 10 s (194 irreducible k-points) to 11 s (134 irreducible k-points) on 4 vCPUs (AMD EPYC), summing to 31 s.", "BoltzTraP2, band interpolation and search for valleys (7 atoms, 9 bands, 78 irreducible k-points): 3 s on 4 vCPUs (AMD EPYC).", "Together these used 62 vCPU-minutes."]}}